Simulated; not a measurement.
{"material": "amorphous B₀.₇La₀.₃O₁.₅ on monolayer WSe₂", "family": "amorphous insulators on monolayer channels", "design": {"channel": "WSe2", "host": "B", "guest": "La", "share": 0.3, "nitrogen": 0}, "what": "one periodic stack of amorphous B₀.₇La₀.₃O₁.₅ and monolayer WSe₂, with two interfaces", "formula": "La16W12B38H8O85Se24", "method": "A stack is periodic, with one perfect trigonal prismatic sheet of 12 formula units between the two faces of a film of the insulator. The film was melted and quenched alone by the learned potential PET-MAD, with every mass set to 25 u, and four hydrogens on each face, which extra anions balance (two H₂O in an oxide). Restraints kept it within 21 Å, the anions apart, and each hydrogen on an anion near its face. That potential, with D3's dispersion, laid the sheet on the film and set the stack's height. Then r²SCAN+rVV10 relaxed its atoms for up to about eight steps at Γ, and r²SCAN at one other k-point lined up the sheet and the film's middle by the potentials at their atoms. The insulator's edges are medians over 6 cells of the glass alone, which PET-MAD quenched and r²SCAN relaxed. They are from PBE0 with 1/ε∞ of exact exchange, in one snapshot of PET-MAD's zero-point and 300 K vibrations. The sheet is cut from the 2H crystal, as r²SCAN+rVV10 relaxes that. Its edges are the free sheet's in HSE06, each moved as spin–orbit coupling moves r²SCAN's. The code is our DFT code, but for the crystal, the spin–orbit shifts and the glass's ε∞, which are VASP's.", "check_against_measurements": {"summary": "This method failed its check, against 20 barriers for holes by photoemission on MoS₂ and WS₂ of one or more layers. A change of insulator was 1.31 eV off (root mean square), where 0.5 was allowed and predicting no change gives 1.28. The values were 1.0 eV off, and the worst, one each of TiO₂ and ZnO, 2.5 eV. Three changes of channel on silica were 0.95 eV off, against 0.57. Six conduction edges by internal photoemission were from 0.4 eV too low to 1.4 eV too high. These figures are from before hydrogen was tethered to the anions in the melt. The channel's gap, which the barrier for electrons subtracts, is unchecked, as are the density, the permittivity and the bonds.", "properties": {}}, "caveats": ["The barriers rest on the dipoles of the film's faces, which the potential and the assumed amount of hydrogen set, and the standard errors leave that out. The potential feels no long-range field, and nothing keeps a film unpolarised. So a stack's barriers are for the film's middle, between faces whose own can differ by 2 eV. An insulator that is grown on a sheet may meet it quite differently, and its screening of the sheet's gap isn't included.", "A stack has a gap if r²SCAN gives it over 0.3 eV at its one k-point. The others are averaged in, and the mean is unsound if they are the majority.", "By our own rule, a cell is partly crystallised if its cations' strongest Bragg peak is over half a perfect crystal's. Glassy ones have 0.15 to 0.4 of it, and some lie between.", "The hybrid's gaps of these glasses can miss those of real films by about 2 eV either way. Silica's is 9.9 eV against a measured 8.9 (Afanas'ev and Stesmans, 2000).", "The quick quench leaves defects in some films, such as molecules of water, or silicon with under four anions."], "this_stack": {"electron_barrier_ev": 2.56, "hole_barrier_ev": 3.272, "r2scan_gap_at_one_k_point_ev": 2.291}, "mean_of_all_stacks": {"electron_barrier_ev": 2.69, "hole_barrier_ev": 3.142, "percent_with_a_gap": 100.0}, "partly_crystallised": false, "strongest_bragg_peak_of_the_cations": 0.155, "closest_pair_across_without_hydrogen": {"atoms": "Se–O", "angstrom": 3.02}, "hydrogens_on_no_anion": 0, "oxygens_with_two_or_more_hydrogens": 1, "quench_ps": 15.3, "structure_from_learned_potential": {"lattice_angstrom": [[11.424, 0.0, 0.0], [-5.712, 9.894, 0.0], [0.0, 0.0, 25.83]], "sites_fractional": [["W", 0.1738, 0.6606, 0.0745], ["Se", 0.841, 0.3279, 0.0096], ["Se", 0.8411, 0.3274, 0.1386], ["W", 0.3409, 0.994, 0.075], ["Se", 0.0074, 0.6608, 0.0098], ["Se", 0.0073, 0.6608, 0.139], ["W", 0.1736, 0.1612, 0.0753], ["Se", 0.84, 0.8273, 0.0105], ["Se", 0.8417, 0.8295, 0.1387], ["W", 0.3403, 0.4941, 0.0755], ["Se", 0.0085, 0.1613, 0.01], ["Se", 0.0064, 0.1613, 0.1392], ["W", 0.507, 0.8274, 0.0748], ["Se", 0.1755, 0.4943, 0.0102], ["Se", 0.173, 0.4942, 0.1393], ["W", 0.5056, 0.326, 0.0756], ["Se", 0.1744, 0.9947, 0.0109], ["Se", 0.1736, 0.9936, 0.1393], ["W", 0.6736, 0.6621, 0.0753], ["Se", 0.3402, 0.3274, 0.0116], ["Se", 0.34, 0.3274, 0.1402], ["W", 0.8407, 0.9952, 0.0744], ["Se", 0.5068, 0.66, 0.0108], ["Se", 0.5074, 0.6616, 0.1398], ["W", 0.6738, 0.1607, 0.0744], ["Se", 0.3408, 0.8276, 0.0102], ["Se", 0.3401, 0.827, 0.1391], ["W", 0.8421, 0.4945, 0.0745], ["Se", 0.5067, 0.1613, 0.0107], ["Se", 0.5078, 0.1602, 0.1396], ["W", 0.0073, 0.8272, 0.0746], ["Se", 0.6727, 0.4946, 0.0122], ["Se", 0.6747, 0.4932, 0.1386], ["W", 0.0078, 0.3277, 0.0743], ["Se", 0.6734, 0.9937, 0.0099], ["Se", 0.674, 0.9947, 0.1389], ["B", 0.1966, 0.0125, 0.7229], ["O", 0.5059, 0.0172, 0.8469], ["O", 0.7078, 0.6396, 0.2455], ["O", 0.7782, 0.409, 0.7882], ["O", 0.4142, 0.7567, 0.6445], ["O", 0.3813, 0.2655, 0.4475], ["O", 0.1703, 0.9514, 0.4571], ["B", 0.7724, 0.61, 0.2837], ["O", 0.0597, 0.3805, 0.7768], ["O", 0.6904, 0.6452, 0.8933], ["B", 0.0666, 0.0423, 0.5733], ["O", 0.7735, 0.0864, 0.7309], ["B", 0.9641, 0.9274, 0.3833], ["O", 0.8358, 0.8322, 0.7219], ["La", 0.9618, 0.2609, 0.3584], ["La", 0.5347, 0.1709, 0.6579], ["O", 0.7055, 0.5759, 0.6596], ["O", 0.2421, 0.3663, 0.5448], ["O", 0.2229, 0.9803, 0.3656], ["O", 0.5371, 0.2911, 0.2845], ["O", 0.7314, 0.1149, 0.3513], ["O", 0.1058, 0.842, 0.5998], ["B", 0.6887, 0.3373, 0.7515], ["O", 0.8901, 0.4147, 0.3649], ["B", 0.4901, 0.9228, 0.8102], ["O", 0.0579, 0.0455, 0.3547], ["O", 0.1035, 0.6982, 0.5122], ["B", 0.2438, 0.7099, 0.7968], ["O", 0.4766, 0.2951, 0.5972], ["O", 0.6035, 0.7986, 0.4152], ["O", 0.4764, 0.3699, 0.9054], ["B", 0.6807, 0.6417, 0.5693], ["O", 0.0306, 0.0756, 0.6201], ["O", 0.7088, 0.4416, 0.8975], ["B", 0.1685, 0.6443, 0.5354], ["B", 0.7622, 0.581, 0.8846], ["O", 0.8615, 0.5862, 0.3964], ["O", 0.541, 0.2148, 0.8792], ["O", 0.659, 0.9294, 0.5178], ["O", 0.1895, 0.7839, 0.4076], ["La", 0.2697, 0.2941, 0.6297], ["O", 0.5443, 0.9499, 0.6969], ["O", 0.9145, 0.7997, 0.3615], ["O", 0.266, 0.7262, 0.574], ["O", 0.2628, 0.3424, 0.894], ["O", 0.5769, 0.2112, 0.7539], ["B", 0.2386, 0.4502, 0.3842], ["O", 0.1303, 0.914, 0.6849], ["B", 0.5318, 0.3962, 0.5614], ["O", 0.4685, 0.4479, 0.6831], ["B", 0.2336, 0.476, 0.554], ["B", 0.5742, 0.3431, 0.8952], ["B", 0.1931, 0.9155, 0.6376], ["O", 0.5998, 0.6835, 0.6985], ["O", 0.6848, 0.651, 0.7771], ["O", 0.2923, 0.2003, 0.3324], ["B", 0.5035, 0.8938, 0.6463], ["O", 0.802, 0.6505, 0.5623], ["La", 0.952, 0.7421, 0.7803], ["La", 0.4239, 0.5219, 0.7644], ["B", 0.6014, 0.06, 0.3354], ["La", 0.6379, 0.1277, 0.4421], ["B", 0.5838, 0.5627, 0.6764], ["La", 0.0599, 0.6439, 0.3361], ["O", 0.3889, 0.3427, 0.8176], ["O", 0.2914, 0.7511, 0.3081], ["O", 0.1632, 0.5036, 0.3635], ["B", 0.7807, 0.5314, 0.6885], ["O", 0.9667, 0.9415, 0.5443], ["La", 0.9034, 0.8102, 0.6349], ["B", 0.4663, 0.2608, 0.4836], ["O", 0.9763, 0.2687, 0.6965], ["O", 0.4477, 0.8983, 0.4799], ["O", 0.5872, 0.7772, 0.8777], ["B", 0.64, 0.9908, 0.7358], ["La", 0.3648, 0.1328, 0.8058], ["O", 0.5502, 0.3798, 0.5105], ["O", 0.31, 0.1328, 0.7123], ["La", 0.8013, 0.0769, 0.5847], ["B", 0.3289, 0.678, 0.6061], ["O", 0.8863, 0.6373, 0.8647], ["B", 0.6087, 0.1422, 0.8667], ["O", 0.7163, 0.6643, 0.4175], ["O", 0.9065, 0.6237, 0.6998], ["O", 0.9363, 0.9474, 0.4318], ["O", 0.1197, 0.4635, 0.8614], ["O", 0.8886, 0.2223, 0.4416], ["B", 0.0853, 0.3395, 0.7289], ["O", 0.9743, 0.1936, 0.5224], ["B", 0.5792, 0.6534, 0.8783], ["O", 0.6709, 0.3514, 0.4009], ["B", 0.6323, 0.7866, 0.5297], ["La", 0.8962, 0.4164, 0.8582], ["O", 0.3587, 0.8362, 0.797], ["La", 0.1362, 0.166, 0.4712], ["O", 0.5659, 0.0994, 0.2893], ["B", 0.8004, 0.4435, 0.388], ["O", 0.263, 0.5965, 0.7916], ["O", 0.1637, 0.5231, 0.5246], ["B", 0.6664, 0.7429, 0.4382], ["O", 0.5988, 0.934, 0.784], ["O", 0.1991, 0.1111, 0.5569], ["La", 0.4805, 0.3901, 0.3719], ["B", 0.1955, 0.0807, 0.3498], ["O", 0.7699, 0.2002, 0.654], ["O", 0.4584, 0.5485, 0.862], ["B", 0.1479, 0.4778, 0.8113], ["O", 0.7104, 0.5949, 0.3321], ["La", 0.9257, 0.758, 0.4856], ["O", 0.5025, 0.9812, 0.3697], ["O", 0.2923, 0.5438, 0.6018], ["O", 0.5599, 0.5256, 0.5752], ["O", 0.752, 0.3128, 0.2658], ["O", 0.6933, 0.7465, 0.4912], ["La", 0.2938, 0.9459, 0.5338], ["B", 0.5187, 0.8542, 0.5061], ["B", 0.3947, 0.3984, 0.8704], ["B", 0.7128, 0.7305, 0.735], ["O", 0.3267, 0.9903, 0.6295], ["O", 0.5509, 0.9789, 0.6063], ["O", 0.1702, 0.3204, 0.4034], ["B", 0.7971, 0.6648, 0.3757], ["O", 0.207, 0.0932, 0.8827], ["O", 0.1486, 0.9749, 0.772], ["O", 0.119, 0.688, 0.8], ["La", 0.3872, 0.7501, 0.3922], ["O", 0.4839, 0.727, 0.5229], ["B", 0.8881, 0.219, 0.4946], ["B", 0.8378, 0.1894, 0.6946], ["O", 0.7783, 0.211, 0.5204], ["O", 0.7378, 0.1888, 0.8729], ["B", 0.6204, 0.2346, 0.2792], ["O", 0.6775, 0.7645, 0.5796], ["O", 0.473, 0.1474, 0.4929], ["O", 0.3769, 0.525, 0.3839], ["O", 0.2099, 0.3691, 0.7146], ["O", 0.7067, 0.3959, 0.7011], ["B", 0.1959, 0.9058, 0.4111], ["O", 0.8798, 0.593, 0.277], ["H", 0.3348, 0.8449, 0.2979], ["H", 0.4424, 0.2216, 0.2901], ["H", 0.7491, 0.6465, 0.2124], ["H", 0.7892, 0.4112, 0.2659], ["H", 0.6771, 0.8505, 0.8841], ["H", 0.2121, 0.1823, 0.8896], ["H", 0.211, 0.3856, 0.8842], ["H", 0.2048, 0.0554, 0.9164]]}, "structure_after_r2scan": {"lattice_angstrom": [[11.424, 0.0, 0.0], [-5.712, 9.894, 0.0], [0.0, 0.0, 25.83]], "sites_fractional": [["W", 0.1884, 0.6659, 0.0736], ["Se", 0.8551, 0.333, 0.0087], ["Se", 0.8555, 0.3324, 0.1383], ["W", 0.3556, 0.9988, 0.0738], ["Se", 0.0216, 0.6655, 0.0088], ["Se", 0.022, 0.6659, 0.1386], ["W", 0.1879, 0.1657, 0.0741], ["Se", 0.8542, 0.8321, 0.0093], ["Se", 0.8565, 0.8341, 0.1382], ["W", 0.355, 0.4988, 0.0741], ["Se", 0.0217, 0.1658, 0.009], ["Se", 0.0213, 0.1664, 0.1385], ["W", 0.5216, 0.832, 0.0738], ["Se", 0.1892, 0.4995, 0.009], ["Se", 0.188, 0.4991, 0.1384], ["W", 0.5202, 0.3311, 0.0743], ["Se", 0.1889, 0.9995, 0.0092], ["Se", 0.1885, 0.9985, 0.1383], ["W", 0.6878, 0.6662, 0.0745], ["Se", 0.3537, 0.3316, 0.0095], ["Se", 0.3543, 0.3319, 0.1391], ["W", 0.8549, 0.9998, 0.0737], ["Se", 0.5216, 0.665, 0.0093], ["Se", 0.5212, 0.6658, 0.139], ["W", 0.6886, 0.1658, 0.0736], ["Se", 0.3554, 0.8322, 0.0089], ["Se", 0.355, 0.8322, 0.1385], ["W", 0.8558, 0.4993, 0.0739], ["Se", 0.5218, 0.1659, 0.0093], ["Se", 0.522, 0.1649, 0.1387], ["W", 0.0218, 0.832, 0.0735], ["Se", 0.6877, 0.5001, 0.0108], ["Se", 0.688, 0.4973, 0.1384], ["W", 0.022, 0.3328, 0.0735], ["Se", 0.688, 0.9988, 0.0089], ["Se", 0.6881, 0.9993, 0.1385], ["B", 0.1699, 0.031, 0.7262], ["O", 0.4575, 0.031, 0.8415], ["O", 0.728, 0.6521, 0.2466], ["O", 0.6791, 0.3584, 0.7925], ["O", 0.413, 0.7388, 0.6506], ["O", 0.3885, 0.2461, 0.4531], ["O", 0.1816, 0.9408, 0.4598], ["B", 0.7766, 0.5979, 0.2821], ["O", 0.0396, 0.3913, 0.7658], ["O", 0.6943, 0.6656, 0.8871], ["B", 0.0729, 0.0179, 0.5764], ["O", 0.79, 0.11, 0.7305], ["B", 0.9557, 0.9065, 0.3825], ["O", 0.856, 0.8428, 0.7137], ["La", 0.9507, 0.2373, 0.363], ["La", 0.5667, 0.1808, 0.6398], ["O", 0.7114, 0.5404, 0.6644], ["O", 0.2365, 0.3535, 0.5454], ["O", 0.2094, 0.9628, 0.3674], ["O", 0.5314, 0.2693, 0.287], ["O", 0.7195, 0.0998, 0.3589], ["O", 0.135, 0.8239, 0.6171], ["B", 0.6476, 0.3046, 0.745], ["O", 0.8838, 0.3979, 0.3672], ["B", 0.4841, 0.9551, 0.8067], ["O", 0.0444, 0.026, 0.3537], ["O", 0.102, 0.6899, 0.5197], ["B", 0.2509, 0.7335, 0.7956], ["O", 0.4744, 0.3049, 0.6016], ["O", 0.5951, 0.7827, 0.4116], ["O", 0.4647, 0.4112, 0.8949], ["B", 0.6817, 0.6449, 0.5693], ["O", 0.0064, 0.0301, 0.6186], ["O", 0.6846, 0.4468, 0.8963], ["B", 0.1731, 0.6375, 0.5395], ["B", 0.7471, 0.5839, 0.8787], ["O", 0.8548, 0.5708, 0.3977], ["O", 0.4934, 0.2253, 0.881], ["O", 0.6462, 0.9171, 0.513], ["O", 0.171, 0.762, 0.408], ["La", 0.2703, 0.2968, 0.6373], ["O", 0.5723, 0.9207, 0.7013], ["O", 0.8984, 0.7795, 0.3593], ["O", 0.2757, 0.7191, 0.5766], ["O", 0.2648, 0.4114, 0.8889], ["O", 0.5302, 0.1927, 0.7313], ["B", 0.2293, 0.429, 0.3896], ["O", 0.1379, 0.9162, 0.6964], ["B", 0.5294, 0.4036, 0.5652], ["O", 0.4776, 0.4501, 0.6927], ["B", 0.2333, 0.4654, 0.5548], ["B", 0.5462, 0.3617, 0.892], ["B", 0.213, 0.9185, 0.6523], ["O", 0.6292, 0.6854, 0.6858], ["O", 0.6837, 0.7064, 0.7748], ["O", 0.282, 0.1896, 0.3403], ["B", 0.5117, 0.8766, 0.6525], ["O", 0.7964, 0.6406, 0.5619], ["La", 0.9642, 0.773, 0.7831], ["La", 0.4329, 0.5894, 0.7548], ["B", 0.5901, 0.0429, 0.3414], ["La", 0.6287, 0.1091, 0.4486], ["B", 0.5983, 0.5503, 0.6786], ["La", 0.0522, 0.6214, 0.3353], ["O", 0.3753, 0.4011, 0.8089], ["O", 0.285, 0.7304, 0.3097], ["O", 0.1563, 0.483, 0.3672], ["B", 0.793, 0.5093, 0.6963], ["O", 0.0071, 0.9067, 0.5445], ["La", 0.9195, 0.7788, 0.6357], ["B", 0.4719, 0.2543, 0.4926], ["O", 0.9955, 0.2678, 0.688], ["O", 0.4271, 0.8788, 0.4834], ["O", 0.6198, 0.8255, 0.8788], ["B", 0.6567, 0.0125, 0.7378], ["La", 0.3572, 0.197, 0.7963], ["O", 0.55, 0.3823, 0.5151], ["O", 0.2514, 0.158, 0.7089], ["La", 0.7979, 0.037, 0.5863], ["B", 0.3319, 0.6661, 0.6095], ["O", 0.865, 0.6216, 0.8548], ["B", 0.5533, 0.1448, 0.87], ["O", 0.695, 0.6373, 0.4128], ["O", 0.9093, 0.6122, 0.7123], ["O", 0.94, 0.924, 0.4329], ["O", 0.0705, 0.4706, 0.8514], ["O", 0.876, 0.2048, 0.4458], ["B", 0.0906, 0.3618, 0.7218], ["O", 0.9626, 0.1506, 0.5213], ["B", 0.5953, 0.6958, 0.8733], ["O", 0.6683, 0.3359, 0.4069], ["B", 0.6296, 0.7786, 0.5237], ["La", 0.8408, 0.3855, 0.8518], ["O", 0.3868, 0.8315, 0.7896], ["La", 0.1439, 0.1498, 0.4751], ["O", 0.5596, 0.0784, 0.2936], ["B", 0.7955, 0.4265, 0.3911], ["O", 0.2348, 0.6035, 0.7877], ["O", 0.1651, 0.5164, 0.5267], ["B", 0.6571, 0.7252, 0.434], ["O", 0.612, 0.011, 0.7869], ["O", 0.2059, 0.1073, 0.5653], ["La", 0.4807, 0.376, 0.3759], ["B", 0.1843, 0.0659, 0.3526], ["O", 0.7869, 0.1882, 0.6458], ["O", 0.47, 0.606, 0.8548], ["B", 0.1148, 0.4874, 0.8031], ["O", 0.7059, 0.5663, 0.3295], ["La", 0.924, 0.7329, 0.482], ["O", 0.4895, 0.965, 0.3754], ["O", 0.2946, 0.5325, 0.603], ["O", 0.5597, 0.5334, 0.5794], ["O", 0.746, 0.2896, 0.2671], ["O", 0.6918, 0.7372, 0.4865], ["La", 0.2816, 0.9342, 0.5411], ["B", 0.504, 0.836, 0.5056], ["B", 0.3911, 0.4562, 0.862], ["B", 0.7272, 0.7525, 0.727], ["O", 0.3427, 0.0092, 0.6425], ["O", 0.5496, 0.9598, 0.6117], ["O", 0.1578, 0.3009, 0.4106], ["B", 0.7859, 0.6432, 0.3736], ["O", 0.198, 0.1573, 0.8751], ["O", 0.1346, 0.0086, 0.777], ["O", 0.1473, 0.7516, 0.802], ["La", 0.3758, 0.7293, 0.3937], ["O", 0.4797, 0.7103, 0.5197], ["B", 0.8799, 0.1907, 0.4983], ["B", 0.8561, 0.1925, 0.6887], ["O", 0.7777, 0.1882, 0.5274], ["O", 0.6771, 0.1784, 0.8829], ["B", 0.6154, 0.2134, 0.282], ["O", 0.6855, 0.7715, 0.5742], ["O", 0.4821, 0.1464, 0.5095], ["O", 0.3678, 0.5021, 0.3899], ["O", 0.2222, 0.4165, 0.7108], ["O", 0.7409, 0.3715, 0.7035], ["B", 0.1916, 0.8902, 0.4125], ["O", 0.8809, 0.576, 0.2749], ["H", 0.3307, 0.8205, 0.2953], ["H", 0.437, 0.1977, 0.2892], ["H", 0.7807, 0.6761, 0.2153], ["H", 0.7811, 0.3873, 0.2642], ["H", 0.7099, 0.8898, 0.8896], ["H", 0.2088, 0.2479, 0.884], ["H", 0.2082, 0.4482, 0.8785], ["H", 0.213, 0.1225, 0.9069]]}, "definitions": "The barrier for holes is the channel's valence edge less the insulator's, and that for electrons is the insulator's conduction edge less the channel's. By our own rule, the glass's valence edge passes over one filled level for every 20 anions, which in oxides usually puts it 0.2 to 0.7 eV under the highest, and with nitrogen can put it further. Its conduction edge passes over up to as many empty levels that are spread over fewer than ten atoms.", "run_times": ["r²SCAN and HSE06 on the channel in our DFT code, 2 runs (3 to 12 atoms): 24 to 45 s each on 16 vCPUs (AMD EPYC, Intel Xeon).", "melt, quench and vibrations of the glass with PET-MAD, 6 runs (115 atoms): 2,564 to 2,788 s each on 4 vCPUs (AMD EPYC).", "r²SCAN relaxation of the glass in our DFT code, 6 runs (115 atoms): 233 to 749 s each on 16 vCPUs (AMD EPYC).", "levels of the glass in our DFT code, once with HSE06 and twice with dielectric-dependent PBE0, 6 runs (115 atoms): 263 to 948 s each on 16 vCPUs (AMD EPYC, Intel Xeon).", "melt and quench of the film with PET-MAD, 16 runs (147 atoms): 2,411 to 3,089 s each on 4 vCPUs (AMD EPYC).", "relaxation of the sheet on the film with PET-MAD and D3, 16 runs (183 atoms): 415 to 739 s each on 4 vCPUs (AMD EPYC).", "r²SCAN+rVV10 relaxation of the stack in our DFT code, 16 runs (183 atoms): 76 to 324 s each on 16 vCPUs (AMD EPYC, Intel Xeon)."]}